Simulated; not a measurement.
{"formula": "K2Sn(SO4)2", "space_group": "R-3m", "property": "Mössbauer parameters", "of": {"nucleus": "119Sn"}, "method": {"name": "r²SCAN", "program": "dft", "known_error": "In our tests its isomer shifts missed 27 measured ones by 0.12 mm/s on average, and its splittings were typically a quarter off, and too large for tin(II)."}, "notes": ["The parameters are for atoms at rest. Velocities are for the γ ray of 23.87 keV. The splitting has the sign of eQVzz, for the excited level's tabulated quadrupole moment Q of −132 mb (Stone, IAEA, INDC(NDS)-0833, 2021).", "The isomer shift is against CaSnO₃ or SnO₂, from the density at the nucleus by a straight line that is fitted to the measured shifts of 27 sites. How well it ranks similar crystals hasn't been tested.", "Spin–orbit coupling is left out, which can move the gradients at and beside Sn. In our tests it moved some heavy elements' by next to nothing, and Bi's in Bi₂Se₃ by over half.", "The remaining notes are on the crystal's structure and ground state.", "The gap in r²SCAN is typically 20 to 30% too narrow, by our tests."], "structure": {"cell": {"a": 5.473, "c": 20.696}, "sites": [["K", "6c", 0, 0, 0.2014], ["Sn", "3a", 0, 0, 0], ["S", "6c", 0, 0, 0.4007], ["O", "6c", 0, 0, 0.3297], ["O", "18h", 0.1478, 0.8522, 0.5747]], "relaxed_in": "r²SCAN", "starting_structure": "a calculated one, made by putting other elements into a structure from the Materials Project or the Crystallography Open Database and relaxing it with the learned potential PET-OMat"}, "values": {"sites": {"Sn": {"isomer_shift_mm_per_s": 4.66, "quadrupole_splitting_mm_per_s": 0.51, "Vzz_1e21_V_per_m2": -6.15, "asymmetry": 0, "Vzz_axis": "along c"}}}, "ground_state": {"method": "r²SCAN", "program": "dft", "energy_above_hull_meV_per_atom": 38, "magnetic_order": "none"}, "notes_on_the_results": {"notes": ["By Löwdin's projections, Sn's valence shell holds 1.93 s and 0.94 p electrons, of which the p orbital along the axis of Vzz holds 0.35 electrons, and the two across it 0.30 each on average. These counts move charge from anions to cations, so they compare only between sites with like neighbours, and to about 0.03 electron. In our tests an imbalance of under 0.2 electron followed the gradient poorly. In a few test crystals an s electron was worth about +3.6 mm/s of shift, and a p electron −0.4."]}, "run_times": {"this_property": ["r²SCAN single point with electric field gradients (13 atoms, 245 k-points): 7 s on 4 vCPUs (AMD EPYC).", "r²SCAN single point (13 atoms, 245 k-points): 17 s on 4 vCPUs (Intel Xeon).", "Together these used 96 vCPU-seconds."]}}